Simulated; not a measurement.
{"formula": "AgZn2AlTe4", "space_group": "I-42m", "property": "refractive index and optical absorption", "method": {"name": "r²SCAN+rVV10 by independent particles, moved to HSE06's gap, without excitons, local fields, phonons or spin–orbit coupling", "program": "dft", "known_error": "In our tests on 54 crystals with direct gaps over 1.2 eV, it missed the refractive index measured below the gap by 3% on average, while Abbe numbers were about a quarter too high, and absorption near the edge was often only half the measured."}, "notes": ["The onsets share the error of HSE06's gap. In our tests on 80 compounds of Cu or Ag, HSE06 missed the measured gap by 0.35 eV on average, and was usually too narrow.", "The remaining notes are on the crystal's structure and ground state.", "r²SCAN+rVV10 puts Cu's and Ag's filled d levels too high, so such a compound's gap is typically 0.6 to 1.1 eV too narrow, and can close.", "With spin–orbit coupling a gap in r²SCAN+rVV10 is usually too narrow, so it needn't be nearer the real one than the gap without."], "caution": "Some of these results are doubtful; see the notes after them.", "values": {"refractive_index_at_long_wavelengths": 2.73, "electronic_permittivity": 7.48, "refractive_index_at_589_nm": 3.09, "refractive_index_at_589_nm_by_polarisation": {"across c": 3.07, "along c": 3.12}, "birefringence_at_long_wavelengths": 0.006, "birefringence_at_589_nm": 0.05, "abbe_number": null, "onset_of_direct_absorption_at_1_per_μm_eV": 2.17, "onset_above_band_gap_eV": 0.09, "onset_of_direct_absorption_at_10_per_μm_eV": 3.06, "direct_absorption_at_589_nm_per_μm": 0.28, "efficiency_of_an_ideal_solar_cell_0.5_μm_thick_by_direct_absorption_percent": 18.2}, "structure": {"cell": {"a": 6.202, "c": 12.132}, "sites": [["Ag", "2a", 0, 0, 0], ["Zn", "4d", 0, 0.5, 0.25], ["Al", "2b", 0, 0, 0.5], ["Te", "8i", 0.2405, 0.2405, 0.3718]], "relaxed_in": "r²SCAN+rVV10", "starting_structure": "a calculated one, made by putting other elements into a structure from the Materials Project or the Crystallography Open Database and relaxing it with the learned potential PET-OMat"}, "ground_state": {"method": "r²SCAN+rVV10", "program": "dft", "energy_above_hull_meV_per_atom": 5, "magnetic_order": "none"}, "notes_on_the_results": {"notes": ["Every transition is moved up by 0.47 eV, which makes the least direct gap 2.08 eV, as in HSE06. That is also its band gap.", "The transition across r²SCAN+rVV10's least direct gap, at Γ, is allowed: its Kane energy 2|p|²/m is 3.6 eV, as a mean over polarisations (0.00 across c and 11 along c). Another strong transition lies only 0.07 eV higher, and isn't counted.", "The polarisations' onsets lie close together: their spread, from where one reaches 1 per μm to where all do, is 0.07 eV.", "Up to 9 eV, the mean ε₂, smoothed, has peaks of 14 at 4.7 eV and 14 at 5.4 eV.", "Light of 589 nm lies above the direct gap, so the index there is the real part of a complex one, which we haven't tested and which can change fast with the wavelength. The mean index rises by 0.2603 from 656 to 486 nm, for an Abbe number of 8.0, which doesn't count, since the crystal absorbs at or near those wavelengths.", "Sunlight (AM1.5G) offers 12.8 mA/cm² above the band gap of 2.08 eV, of which a film 500 nm thick on a mirror, with no reflection at its front, absorbs 11.1. With only the radiative loss of a perfect absorber with that gap, a film's efficiency would be 18.2%.", "Spin–orbit coupling, which is left out, narrows the least direct gap by 0.25 eV, and may move the onsets by as much. The absorption at 589 nm could then be much stronger."]}, "run_times": {"this_property": ["HSE06 single point with band energies (8 atoms, 75 k-points, bands at 2 k-points): 61 s on 16 vCPUs (AMD EPYC).", "r²SCAN+rVV10 single point with independent-particle optics, 2 runs (8 atoms, 75 k-points): 36 s (1 k-point for the optics, 16 empty bands) and 73 s (42 empty bands) on 4 vCPUs (AMD EPYC).", "Together these used 24 vCPU-minutes."]}}